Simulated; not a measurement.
{"formula": "WIrPt", "space_group": "Imm2", "property": "Mössbauer parameters", "of": {"nucleus": "193Ir"}, "method": {"name": "r²SCAN", "program": "dft", "known_error": "These runs use's own PAW data, which differ from the ground state's."}, "notes": ["Spin–orbit coupling is left out, which can move the gradients at and beside W, Ir and Pt. In our tests it moved some heavy elements' by next to nothing, and Bi's in Bi₂Se₃ by over half.", "The line was fitted to shifts from −2.26 to +0.26 mm/s, so one outside that range may be further off."], "structure": {"cell": {"a": 2.757, "b": 3.887, "c": 8.366}, "sites": [["W", "2a", 0, 0, 0], ["Ir", "2a", 0, 0, 0.3443], ["Pt", "2a", 0, 0, 0.6704]], "relaxed_in": "r²SCAN", "starting_structure": "a calculated one from the Alexandria database"}, "values": {"sites": {"Ir": {"isomer_shift_mm_per_s": 0.29, "quadrupole_splitting_mm_per_s": 1.12, "Vzz_1e21_V_per_m2": 6.97, "asymmetry": 0.49, "Vzz_axis": "along b"}}}, "ground_state": {"method": "r²SCAN", "program": "dft", "energy_above_hull_meV_per_atom": 62, "magnetic_order": "none"}, "notes_on_the_results": {"notes": ["The parameters are for atoms at rest. Velocities are for the γ ray of 73 keV. The splitting has the sign of eQVzz, for the ground level's tabulated quadrupole moment Q of +751 mb (Stone, IAEA, INDC(NDS)-0833, 2021).", "By Löwdin's projections in the DFT code, Ir's d orbitals hold 7.94 electrons, and dxy + dx²−y² − (dxz + dyz)/2 − dz² is +0.06, with z along the axis of Vzz. These counts move charge from anions to cations, so they compare only between sites with like neighbours, and to about 0.03 electron. A positive imbalance makes Vzz more positive, but uneven p orbitals, which aren't counted, often outweigh it.", "The isomer shift is against Ir metal, from the density at the nucleus by a straight line that is fitted to the measured shifts of 7 sites. So few sites make the known error itself unsure, and five of them are complex ions, which we calculated in salts of our own choice."]}, "run_times": {"this_property": ["r²SCAN single point with electric field gradients (3 atoms, 24,000 k-points): 6.3 min on 4 vCPUs (Intel Xeon).", "r²SCAN single point with electric field gradients on a coarser k-mesh as a check (3 atoms, 9,000 k-points): 2.4 min on 4 vCPUs (Intel Xeon).", "r²SCAN single point (3 atoms, 4,608 k-points): 23 s on 4 vCPUs (AMD EPYC).", "Together these used 37 vCPU-minutes."]}}